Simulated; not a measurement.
{"series": "Core levels after adsorption of MeSH on hydroxylated crystalline oxides", "what_changes": "the oxide", "about": "These values are gathered from the members' own records, and the series may have further members that aren't given here. A pair of members is compared in the methods that have both. The methods disagree on it if two put it in opposite orders, each by more than any stated margin, and it's otherwise too close to tell if one is within that margin. Signs are counted likewise. A percentage is null where the mean size is within the margin. Agreement between methods doesn't show that they're right.", "quantities": [{"quantity": "S 2p3/2 binding energy from the clean face's vacuum level, in eV", "methods_and_checks": ["Plane-wave PAW DFT in VASP 6.6.1, as the difference of total energies with and without a core hole, corrected on a surface for the hole's periodic images. Each functional takes the same structure, which r²SCAN+rVV10 in our DFT code relaxed, mostly from a learned potential's proposal. Each element's binding energies are tied to one measured line, so the functionals' agreement on their size shows little, and it's their changes between members that test them. The runs have a frozen core, and on our test molecules r²SCAN's 2p shifts of Al, Si, P and S were on average 6 to 7% larger than all-electron PySCF's, by up to 0.6 eV, and some metals' were off by as large a share or more. A small shift whose initial- and final-state parts nearly cancel can be off by a larger one. A member with unlike atoms of an element gives the sort that its note names. Unless the quantity names an element, that atom can be of another element from one member to the next, as the one that binds comes first. Outside metals each face has its own zero, its vacuum level, so a change of binding energy between faces includes that of their potentials, and spectra wouldn't show it as it stands. Members can differ in their site and coverage, and their own records have the known errors."], "members": [{"member": "hydroxylated anatase TiO₂(001), with 4.7 terminal OH per nm²", "note": "2p3/2 of S in MeSH, bonded to H and C, and to Ti of the surface; its sort is unchecked against measurements", "r²SCAN": 169.23, "HSE06": 169.31, "PBEsol": 169.19}, {"member": "hydroxylated monoclinic ZrO₂(-111), with 4.5 bridging OH per nm²", "note": "2p3/2 of S in MeSH, bonded to H and C, and to Zr of the surface; its sort is unchecked against measurements", "r²SCAN": 168.53, "HSE06": 168.6, "PBEsol": 168.49}, {"member": "hydroxylated monoclinic HfO₂(-111), with 2.3 terminal OH and 2.3 bridging OH per nm²", "note": "2p3/2 of S in MeSH, bonded to H and C, and to Hf of the surface; its sort is unchecked against measurements", "r²SCAN": 168.41, "HSE06": 168.48, "PBEsol": 168.39}], "agreement": {"margin": 0.1, "all methods": {"on_each_member's_sign": {"agree": 3, "disagree": 0}, "on_each_pair's_order": {"agree": 2, "disagree": 0, "too_close_to_tell": 1}}, "HSE06 against r²SCAN": {"on_each_member's_sign": {"agree": 3, "disagree": 0}, "on_each_pair's_order": {"agree": 3, "disagree": 0}, "mean_difference": 0.0733, "mean_absolute_difference_as_percent_of_the_mean_size": 0.0, "mean_absolute_difference_in_changes_between_members_as_percent_of_their_mean_size": 1.2}, "PBEsol against r²SCAN": {"on_each_member's_sign": {"agree": 3, "disagree": 0}, "on_each_pair's_order": {"agree": 2, "disagree": 0, "too_close_to_tell": 1}, "mean_difference": -0.0333, "mean_absolute_difference_as_percent_of_the_mean_size": 0.0, "mean_absolute_difference_in_changes_between_members_as_percent_of_their_mean_size": 2.4}}}, {"quantity": "shift from free MeSH's S bonded to H and C, in eV", "methods_and_checks": ["Plane-wave PAW DFT in VASP 6.6.1, as the difference of total energies with and without a core hole, corrected on a surface for the hole's periodic images. Each functional takes the same structure, which r²SCAN+rVV10 in our DFT code relaxed, mostly from a learned potential's proposal. Each element's binding energies are tied to one measured line, so the functionals' agreement on their size shows little, and it's their changes between members that test them. The runs have a frozen core, and on our test molecules r²SCAN's 2p shifts of Al, Si, P and S were on average 6 to 7% larger than all-electron PySCF's, by up to 0.6 eV, and some metals' were off by as large a share or more. A small shift whose initial- and final-state parts nearly cancel can be off by a larger one. A member with unlike atoms of an element gives the sort that its note names. Unless the quantity names an element, that atom can be of another element from one member to the next, as the one that binds comes first. Outside metals each face has its own zero, its vacuum level, so a change of binding energy between faces includes that of their potentials, and spectra wouldn't show it as it stands. Members can differ in their site and coverage, and their own records have the known errors."], "members": [{"member": "hydroxylated anatase TiO₂(001), with 4.7 terminal OH per nm²", "note": "2p3/2 of S in MeSH, bonded to H and C, and to Ti of the surface; counted from free MeSH's S bonded to H and C; its sort is unchecked against measurements", "r²SCAN": -0.23, "HSE06": -0.16, "PBEsol": -0.31}, {"member": "hydroxylated monoclinic ZrO₂(-111), with 4.5 bridging OH per nm²", "note": "2p3/2 of S in MeSH, bonded to H and C, and to Zr of the surface; counted from free MeSH's S bonded to H and C; its sort is unchecked against measurements", "r²SCAN": -0.93, "HSE06": -0.88, "PBEsol": -1.01}, {"member": "hydroxylated monoclinic HfO₂(-111), with 2.3 terminal OH and 2.3 bridging OH per nm²", "note": "2p3/2 of S in MeSH, bonded to H and C, and to Hf of the surface; counted from free MeSH's S bonded to H and C; its sort is unchecked against measurements", "r²SCAN": -1.05, "HSE06": -0.99, "PBEsol": -1.12}], "agreement": {"margin": 0.1, "all methods": {"on_each_member's_sign": {"agree": 3, "disagree": 0}, "on_each_pair's_order": {"agree": 3, "disagree": 0}}, "HSE06 against r²SCAN": {"on_each_member's_sign": {"agree": 3, "disagree": 0}, "on_each_pair's_order": {"agree": 3, "disagree": 0}, "mean_difference": 0.06, "mean_absolute_difference_as_percent_of_the_mean_size": 8.1, "mean_absolute_difference_in_changes_between_members_as_percent_of_their_mean_size": 2.4}, "PBEsol against r²SCAN": {"on_each_member's_sign": {"agree": 3, "disagree": 0}, "on_each_pair's_order": {"agree": 3, "disagree": 0}, "mean_difference": -0.0767, "mean_absolute_difference_as_percent_of_the_mean_size": 10.4, "mean_absolute_difference_in_changes_between_members_as_percent_of_their_mean_size": 1.2}}}, {"quantity": "C 1s binding energy from the clean face's vacuum level, in eV", "methods_and_checks": ["Plane-wave PAW DFT in VASP 6.6.1, as the difference of total energies with and without a core hole, corrected on a surface for the hole's periodic images. Each functional takes the same structure, which r²SCAN+rVV10 in our DFT code relaxed, mostly from a learned potential's proposal. Each element's binding energies are tied to one measured line, so the functionals' agreement on their size shows little, and it's their changes between members that test them. The runs have a frozen core, and on our test molecules r²SCAN's 2p shifts of Al, Si, P and S were on average 6 to 7% larger than all-electron PySCF's, by up to 0.6 eV, and some metals' were off by as large a share or more. A small shift whose initial- and final-state parts nearly cancel can be off by a larger one. A member with unlike atoms of an element gives the sort that its note names. Unless the quantity names an element, that atom can be of another element from one member to the next, as the one that binds comes first. Outside metals each face has its own zero, its vacuum level, so a change of binding energy between faces includes that of their potentials, and spectra wouldn't show it as it stands. Members can differ in their site and coverage, and their own records have the known errors."], "members": [{"member": "hydroxylated anatase TiO₂(001), with 4.7 terminal OH per nm²", "note": "1s of C in MeSH, bonded to 3 H and S; its sort is unchecked against measurements", "r²SCAN": 290.82, "HSE06": 290.87, "PBEsol": 290.74}, {"member": "hydroxylated monoclinic ZrO₂(-111), with 4.5 bridging OH per nm²", "note": "1s of C in MeSH, bonded to 3 H and S; its sort is unchecked against measurements", "r²SCAN": 290.54, "HSE06": 290.59, "PBEsol": 290.46}, {"member": "hydroxylated monoclinic HfO₂(-111), with 2.3 terminal OH and 2.3 bridging OH per nm²", "note": "1s of C in MeSH, bonded to 3 H and S; its sort is unchecked against measurements", "r²SCAN": 290.47, "HSE06": 290.51, "PBEsol": 290.39}], "agreement": {"margin": 0.1, "all methods": {"on_each_member's_sign": {"agree": 3, "disagree": 0}, "on_each_pair's_order": {"agree": 2, "disagree": 0, "too_close_to_tell": 1}}, "HSE06 against r²SCAN": {"on_each_member's_sign": {"agree": 3, "disagree": 0}, "on_each_pair's_order": {"agree": 2, "disagree": 0, "too_close_to_tell": 1}, "mean_difference": 0.0467, "mean_absolute_difference_as_percent_of_the_mean_size": 0.0, "mean_absolute_difference_in_changes_between_members_as_percent_of_their_mean_size": 2.9}, "PBEsol against r²SCAN": {"on_each_member's_sign": {"agree": 3, "disagree": 0}, "on_each_pair's_order": {"agree": 2, "disagree": 0, "too_close_to_tell": 1}, "mean_difference": -0.08, "mean_absolute_difference_as_percent_of_the_mean_size": 0.0, "mean_absolute_difference_in_changes_between_members_as_percent_of_their_mean_size": 0.0}}}, {"quantity": "shift from free MeSH's C bonded to 3 H and S, in eV", "methods_and_checks": ["Plane-wave PAW DFT in VASP 6.6.1, as the difference of total energies with and without a core hole, corrected on a surface for the hole's periodic images. Each functional takes the same structure, which r²SCAN+rVV10 in our DFT code relaxed, mostly from a learned potential's proposal. Each element's binding energies are tied to one measured line, so the functionals' agreement on their size shows little, and it's their changes between members that test them. The runs have a frozen core, and on our test molecules r²SCAN's 2p shifts of Al, Si, P and S were on average 6 to 7% larger than all-electron PySCF's, by up to 0.6 eV, and some metals' were off by as large a share or more. A small shift whose initial- and final-state parts nearly cancel can be off by a larger one. A member with unlike atoms of an element gives the sort that its note names. Unless the quantity names an element, that atom can be of another element from one member to the next, as the one that binds comes first. Outside metals each face has its own zero, its vacuum level, so a change of binding energy between faces includes that of their potentials, and spectra wouldn't show it as it stands. Members can differ in their site and coverage, and their own records have the known errors."], "members": [{"member": "hydroxylated anatase TiO₂(001), with 4.7 terminal OH per nm²", "note": "1s of C in MeSH, bonded to 3 H and S; counted from free MeSH's C bonded to 3 H and S; its sort is unchecked against measurements", "r²SCAN": -0.79, "HSE06": -0.72, "PBEsol": -0.86}, {"member": "hydroxylated monoclinic ZrO₂(-111), with 4.5 bridging OH per nm²", "note": "1s of C in MeSH, bonded to 3 H and S; counted from free MeSH's C bonded to 3 H and S; its sort is unchecked against measurements", "r²SCAN": -1.06, "HSE06": -1.0, "PBEsol": -1.15}, {"member": "hydroxylated monoclinic HfO₂(-111), with 2.3 terminal OH and 2.3 bridging OH per nm²", "note": "1s of C in MeSH, bonded to 3 H and S; counted from free MeSH's C bonded to 3 H and S; its sort is unchecked against measurements", "r²SCAN": -1.13, "HSE06": -1.09, "PBEsol": -1.22}], "agreement": {"margin": 0.1, "all methods": {"on_each_member's_sign": {"agree": 3, "disagree": 0}, "on_each_pair's_order": {"agree": 2, "disagree": 0, "too_close_to_tell": 1}}, "HSE06 against r²SCAN": {"on_each_member's_sign": {"agree": 3, "disagree": 0}, "on_each_pair's_order": {"agree": 2, "disagree": 0, "too_close_to_tell": 1}, "mean_difference": 0.0567, "mean_absolute_difference_as_percent_of_the_mean_size": 5.7, "mean_absolute_difference_in_changes_between_members_as_percent_of_their_mean_size": 8.8}, "PBEsol against r²SCAN": {"on_each_member's_sign": {"agree": 3, "disagree": 0}, "on_each_pair's_order": {"agree": 2, "disagree": 0, "too_close_to_tell": 1}, "mean_difference": -0.0833, "mean_absolute_difference_as_percent_of_the_mean_size": 8.4, "mean_absolute_difference_in_changes_between_members_as_percent_of_their_mean_size": 5.9}}}, {"quantity": "shift from the substrate's own line, of a surface atom that the species has changed, in eV", "methods_and_checks": ["Plane-wave PAW DFT in VASP 6.6.1, as the difference of total energies with and without a core hole, corrected on a surface for the hole's periodic images. Each functional takes the same structure, which r²SCAN+rVV10 in our DFT code relaxed, mostly from a learned potential's proposal. Each element's binding energies are tied to one measured line, so the functionals' agreement on their size shows little, and it's their changes between members that test them. The runs have a frozen core, and on our test molecules r²SCAN's 2p shifts of Al, Si, P and S were on average 6 to 7% larger than all-electron PySCF's, by up to 0.6 eV, and some metals' were off by as large a share or more. A small shift whose initial- and final-state parts nearly cancel can be off by a larger one. A member with unlike atoms of an element gives the sort that its note names. Unless the quantity names an element, that atom can be of another element from one member to the next, as the one that binds comes first. Outside metals each face has its own zero, its vacuum level, so a change of binding energy between faces includes that of their potentials, and spectra wouldn't show it as it stands. Members can differ in their site and coverage, and their own records have the known errors."], "members": [{"member": "hydroxylated anatase TiO₂(001), with 4.7 terminal OH per nm²", "note": "2p3/2 of surface Ti bonded to 5 O, and to S of the species; its sort is unchecked against measurements", "r²SCAN": -0.2, "HSE06": -0.28, "PBEsol": -0.16}, {"member": "hydroxylated monoclinic ZrO₂(-111), with 4.5 bridging OH per nm²", "note": "3d5/2 of surface Zr bonded to 6 O, and to S of the species; its sort is unchecked against measurements", "r²SCAN": -0.28, "HSE06": -0.29, "PBEsol": -0.26}, {"member": "hydroxylated monoclinic HfO₂(-111), with 2.3 terminal OH and 2.3 bridging OH per nm²", "note": "4f7/2 of surface Hf bonded to 6 O, and to S of the species; its sort is unchecked against measurements", "r²SCAN": 0.11, "HSE06": 0.13, "PBEsol": 0.1}], "agreement": {"margin": 0.1, "all methods": {"on_each_member's_sign": {"agree": 2, "disagree": 0, "too_close_to_tell": 1}, "on_each_pair's_order": {"agree": 2, "disagree": 0, "too_close_to_tell": 1}}, "HSE06 against r²SCAN": {"on_each_member's_sign": {"agree": 3, "disagree": 0}, "on_each_pair's_order": {"agree": 2, "disagree": 0, "too_close_to_tell": 1}, "mean_difference": -0.0233, "mean_absolute_difference_as_percent_of_the_mean_size": 18.6, "mean_absolute_difference_in_changes_between_members_as_percent_of_their_mean_size": 25.6}, "PBEsol against r²SCAN": {"on_each_member's_sign": {"agree": 2, "disagree": 0, "too_close_to_tell": 1}, "on_each_pair's_order": {"agree": 2, "disagree": 0, "too_close_to_tell": 1}, "mean_difference": 0.0167, "mean_absolute_difference_as_percent_of_the_mean_size": 11.9, "mean_absolute_difference_in_changes_between_members_as_percent_of_their_mean_size": 12.8}}}]}